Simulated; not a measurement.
{"formula": "LaPd2SbP", "space_group": "P4/nmm", "property": "surface energy and work function", "of": {"face": "(0 0 1)", "termination": "half a plane of Pd, with Sb at 1.41 Å beneath it as cut"}, "method": {"name": "r²SCAN on a slab", "program": "dft", "known_error": "In our r²SCAN tests, work functions were 0.2 eV too low on average and up to 0.7 (37 faces of 16 crystals), and five elements' mean surface energies within 21% of measurement; compounds' are untested."}, "notes": ["The surface stress is rough: in our test on one face of a metal, it went from 0.8 to 1.9 N/m with the mesh and the thickness.", "The cut leaves half of one plane on each side, and a face that ends in a whole plane can have very different values.", "The cut breaks 19.6 La–Pd (3.55 Å), 19.6 Pd–Sb (2.66 Å) and 9.8 Pd–Pd (3.19 Å) bonds per nm², for the two new faces together.", "The slab is bare and stoichiometric. A learned potential (PET-OMat) chose its cut and starting positions, from which r²SCAN relaxed it. A reconstruction may have been missed, and no other thickness was tried.", "The values leave out spin–orbit coupling."], "structure": {"origin_choice": 2, "cell": {"a": 4.516, "c": 10.067}, "sites": [["La", "2c", 0.25, 0.25, 0.2718], ["Pd", "2a", 0.75, 0.25, 0], ["Pd", "2c", 0.25, 0.25, 0.5942], ["Sb", "2c", 0.25, 0.25, 0.8596], ["P", "2b", 0.75, 0.25, 0.5]], "relaxed_in": "r²SCAN", "starting_structure": "a calculated one from the Open Quantum Materials Database", "slab": {"atoms": 40, "thickness_A": 20.1, "surface_cell": {"a": 6.39, "b": 6.39, "gamma": 90.0}}}, "values": {"surface_energy_J_per_m2": 1.22, "work_function_eV": 4.59, "tensile_surface_stress_averaged_over_directions_N_per_m": 0.7, "outer_atoms_move_out_from_slab_middle_A": {"Pd": -0.56}}, "ground_state": {"method": "r²SCAN", "program": "dft", "energy_above_hull_meV_per_atom": 5, "magnetic_order": "none"}, "notes_on_the_results": {"notes": ["Another cut of this face gives 1.2 J/m², as the mean of its two sides.", "Another cut of this face gives 1.32 J/m², as the mean of its two sides.", "Another cut of this face gives 1.22 J/m², as the mean of its two sides."]}, "run_times": {"this_property": ["The learned potential PET-OMat, first guess at the structure, which DFT may not use (10 atoms): 12 s on 4 vCPUs (Intel Xeon).", "The learned potential PET-OMat, screening and relaxations of candidate slabs, 4 runs (at most 112 atoms): from 48 s (1 face) to 6.8 min (13 faces) on 16 vCPUs (AMD EPYC), summing to 9.6 min.", "r²SCAN relaxation in a fixed cell, 6 runs (cell with vacuum): from 73 s (30 atoms, 32 k-points, 6 steps) to 2.8 min (40 atoms, 32 k-points, 5 steps) on 16 vCPUs (Intel Xeon), summing to 12 min.", "r²SCAN single point, 10 runs: from 13 s (20 atoms, 567 k-points) to 1.7 min (40 atoms, 81 k-points, cell with vacuum) on 16 vCPUs, summing to 8.3 min.", "Together these used 7.9 vCPU-hours.", "These runs were for 6 cuts of its faces together."]}}